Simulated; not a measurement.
{"formula": "Hf2C", "space_group": "Fd-3m", "property": "electron–phonon coupling and superconductivity", "method": {"name": "Harmonic phonons and their coupling to the electrons by linear response in r²SCAN, without spin–orbit coupling, and then the isotropic Eliashberg equations, with an assumed μ* of 0.13, the conventional value (arXiv:cond-mat/9604124), which we take at the phonons' root mean square energy", "program": "dft", "known_error": "In our tests on 39 superconductors it gave 0.3 to 5.5 times the measured transition temperature, and typically 1.3 times, on 20 its λ was typically 1.5 times the value inferred from experiment, and a few metals that hardly superconduct, or don't, got transitions of up to 12 K."}, "notes": ["The mesh of phonons stands for a supercell 13 Å wide. The electrons' smearing of 0.4 eV, with which the phonons were calculated, can hide a weak charge-density wave. For the sums over the Fermi surface, the phonons and their coupling were interpolated onto a much denser mesh.", "A transition temperature of zero means that none was found down to 0.1 K."], "structure": {"origin_choice": 2, "cell": {"a": 9.244}, "sites": [["Hf", "32e", 0.2445, 0.2445, 0.2445], ["C", "16c", 0, 0, 0]], "relaxed_in": "r²SCAN", "starting_structure": "a calculated one from the Alexandria database"}, "values": {"electron_phonon_coupling_lambda": 0.18, "lambda_by_the_element_that_moves": {"Hf": 0.14, "C": 0.04}, "three_lowest_branches_share_of_lambda_percent": 17, "most_strongly_coupled_share_of_the_zone_that_gives_half_of_lambda_percent": 41, "superconducting_temperature_K": 0.0, "superconducting_temperature_at_other_mu_star_K": {"0.10": 0, "0.16": 0}, "superconducting_temperature_anisotropic_K": 0.0, "sommerfeld_coefficient_with_phonon_enhancement_mJ_per_K2_per_mol_of_formula_units": 2.9, "states_of_both_spins_at_fermi_level_per_eV_per_atom": 0.35, "plasma_energy_eV": 2.9, "root_mean_square_fermi_speed_1e6_m_per_s": 0.38, "coupling_weighted_logarithmic_mean_phonon_energy_meV": 20, "coupling_weighted_root_mean_square_phonon_energy_meV": 36, "lambda_times_mean_square_phonon_energy_meV2": 230, "phonon_energy_below_which_half_of_lambda_lies_meV": 17, "highest_phonon_energy_meV": 83}, "ground_state": {"method": "r²SCAN", "program": "dft", "energy_above_hull_meV_per_atom": 8, "magnetic_order": "none"}, "notes_on_the_results": {"notes": ["With an eighth of the points on the mesh for the Fermi surface, λ comes out 1% higher. The full mesh's density of states is within 3% of the converged one. The phonons' own mesh wasn't refined."]}, "run_times": {"this_property": ["r²SCAN single point, 2 runs (12 atoms): 8 s (4×4×4 k-mesh) and 17 s (432 k-points) on 4 vCPUs (Intel Xeon).", "r²SCAN relaxation, 2 runs (12 atoms, 2 steps): 10 s (5×5×5 k-mesh) and 22 s (6×6×6 k-mesh) on 4 vCPUs (Intel Xeon).", "r²SCAN DFPT electron–phonon coupling with its ground state, Boltzmann resistivity and Eliashberg equations (12 atoms, 6×6×6 k-mesh, 2×2×2 q-mesh, 14×14×14 fine k- and q-mesh): 13 min on 60 vCPUs (Intel Xeon).", "Together these used 13 vCPU-hours."]}}